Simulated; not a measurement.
{"formula": "NbSe2Cl2", "space_group": "P-1", "property": "point defect", "of": {"defect": "Cl vacancy", "site": ["Cl", "2i", 0.4229, 0.8534, 0.2175]}, "method": {"name": "HSE06 supercell at one k-point, with the atoms held where r²SCAN+rVV10 left them after a search in PBEsol, and corrected for its size", "program": "VASP 6.6.1, with our DFT code for the band gap and the permittivities, our DFT code for the search for higher spins, and pydefect 0.10.1 for the correction", "known_error": "Seven anion vacancies' levels were 0.5 eV from measured ones on average."}, "notes": ["Charges from +3 to −1 were calculated, in a supercell of 50 atoms whose images lie 10.3 Å apart. There, at one mean-value k-point, away from Γ, VASP relaxed twelve defect structures with PBEsol, and then, with r²SCAN+rVV10, the best at each charge that the defect held. A relaxation stops, often at its first step in the second functional, once it is predicted to gain under 4 meV more in the first or 8 meV in the second, and that gain is counted. One that runs out of steps may have up to 50 meV left. The size correction (after Kumagai and Oba) uses a static permittivity of 4.8 to 8.5 by axis. Of two sites it is on the one that is lowest at a charge of +1, by 0.01 eV in PBEsol. Its other charges were started only there, and on another site its levels may differ.", "The remaining notes are on the crystal's structure and ground state.", "The gap in r²SCAN+rVV10 is typically 20 to 30% too narrow, by our tests."], "caution": "Some of these results are doubtful; see the notes after them.", "structure": {"cell": {"a": 6.346, "b": 6.54, "c": 7.294, "alpha": 66.94, "beta": 68.6, "gamma": 60.99}, "sites": [["Nb", "2i", 0.128, 0.2427, -0.0001], ["Se", "2i", 0.0837, 0.6048, 0.6672], ["Se", "2i", 0.2684, 0.4539, 0.1455], ["Cl", "2i", 0.1594, 0.9871, 0.7836], ["Cl", "2i", 0.4229, 0.8534, 0.2175]], "relaxed_in": "r²SCAN+rVV10", "starting_structure": "a measured one from the Crystallography Open Database"}, "values": {"host_band_gap_eV": 1.88, "stable_charges": [1, 0, -1], "transition_levels": [{"charges": "+1/0", "above_valence_band_eV": null, "below_conduction_band_eV": null}, {"charges": "0/-1", "above_valence_band_eV": null, "below_conduction_band_eV": null}]}, "ground_state": {"method": "r²SCAN+rVV10", "program": "our DFT code", "energy_above_hull_meV_per_atom": 0, "magnetic_order": "none"}, "notes_on_the_results": {"notes": ["VASP then ran HSE06 on three of the defect's structures and on the perfect cell, with the atoms held. Those are the states that were stable in r²SCAN or might become so, and the hybrid hasn't tested any other charge. The valence-band top is the perfect cell's highest level, moved by r²SCAN's step from its k-point to the true top, and the gap of 1.9 eV is HSE06's by our DFT code.", "As the Fermi level rises through the gap, the defect's charge goes from +1 to 0, then −1.", "At a charge of +1, its 2 nearest Nb (at first 2.61 Å away) move by 0.1 to 0.3 Å outwards, and its nearest Cl (at first 3.08 Å away) moves about 0.4 Å inwards. At a charge of 0, with one unpaired electron and 77% of the atoms' spin on one Nb and three Se, its 2 nearest Nb (at first 2.61 Å away) move about 0.2 Å outwards, and its nearest Cl (at first 3.08 Å away) moves about 0.35 Å inwards. At a charge of −1, its 2 nearest Nb (at first 2.61 Å away) move about 0.25 Å outwards, and its nearest Cl (at first 3.08 Å away) moves about 0.35 Å inwards.", "Where a closed shell's last filled and first empty orbitals lay close in energy and were at least partly localised, our DFT code relaxed it in r²SCAN+rVV10 both without spin and as a triplet. For the charge of +1, where they lay 0.96 eV apart, the triplet lies 0.44 eV higher than the closed shell. Our DFT code then ran HSE06 on both spins, each held at its own structure in r²SCAN+rVV10. In HSE06 the triplet at +1 is 0.48 eV higher than the closed shell. No state with opposed spins and no net moment was sought.", "The charge 0 is stable by only 0.03 eV, which is within this method's error, so it may not be stable at all.", "Separate calculations, on this crystal or similar ones, suggest that, at a charge of −1, the vacancy may have a lower structure than this search found, in which an atom of another element has left its own site for the empty one. So the values that this is estimated to change most aren't given, and others may be off by some tenths of an eV. The other values and notes are for the structures that were found, which may persist behind a barrier that wasn't calculated."]}, "run_times": {"this_property": ["Our DFT code, r²SCAN single point, 2 runs (10 atoms): 7 s (48 k-points) and 22 s (180 k-points) on 4 vCPUs.", "Our DFT code, r²SCAN single point with band energies, 4 runs (10 atoms): from 10 s (100 k-points, bands at 4 k-points) to 38 s (48 k-points, bands at 190 k-points) on 4 vCPUs (Intel Xeon), summing to 90 s.", "Our DFT code, HSE06 single point with band energies (10 atoms, 72 k-points, bands at 3 k-points): 4.8 min on 16 vCPUs (Intel Xeon Platinum 8259CL).", "Our DFT code, r²SCAN DFPT Γ-point phonons, permittivity and Born charges with their ground state (10 atoms, 100 k-points, further k-points of its own for the field's response): 57 s on 16 vCPUs (AMD EPYC).", "pydefect, finite-size charge corrections, 15 runs: 2 to 3 s each on 4 vCPUs, summing to 31 s.", "Our DFT code, r²SCAN+rVV10 relaxation of a supercell's atoms, to compare its spins, 2 runs (49 atoms, 1 k-point): 53 s (3 steps) and 6.2 min (spin-polarised, 4 steps) on 4 vCPUs (Intel Xeon).", "Our DFT code, HSE06 single point of a supercell, to compare its spins, 2 runs (49 atoms, 1 k-point): 3.7 min and 9.1 min (spin-polarised) on 4 vCPUs (Intel Xeon).", "Its runs, timed or not, include those on the perfect crystal, and the semilocal search for the defect's structures."]}}